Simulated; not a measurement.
{"formula": "HgMn3I8", "space_group": "R-3m", "property": "orbital make-up of the electronic states", "method": {"name": "r²SCAN+U+rVV10 (U = 1.7 eV on Mn), with Löwdin's projections of the states", "program": "our DFT code", "known_error": "In our tests on eleven compounds of Cr to Ni, VASP's U, which acts on other orbitals than our DFT code's, gave the d states 1 to 9 points more of the valence edge, in one made the lowest empty state another band's, and moved the d states' centre up by up to 0.4 eV and the anion's p down by up to 0.6 in the five where those were compared, while another choice of orbitals often changes a share by 10 to 60% of itself."}, "notes": ["Our DFT code projects the states on free atoms' orbitals, made orthogonal by Löwdin's method, and our own script averages over energy, so counts and shares are approximate.", "A shell's centre is the mean energy of the middle 80% of its filled states, over all its element's atoms, and its marks are the means around their 10% and 90% points. Its count includes its share of the bonds, so a formally empty shell has one too.", "Energies are from the valence-band top, and states are counted down to −12 eV, or −17 for Hg 5d and I 5p. A shell may have gaps between its marks, so its centre is a mean and needn't be a level. Weight in a distant band can pull a mark far out, and the centre too.", "The U lowers the filled states of the shell that it acts on and raises the empty ones, so these figures depend on its size.", "The shares of the highest filled and the lowest empty state are means over any states that are degenerate with them. Those within 0.3 eV can differ, since a flatter band nearby can outweigh that state.", "These states are calculated without spin–orbit coupling, which would split Hg 5d and I 5p.", "The remaining notes are on the crystal's structure and ground state.", "In our tests on five chlorides and bromides, the gap in r²SCAN with a U was up to 1.5 eV too narrow.", "With spin–orbit coupling a gap in r²SCAN+U+rVV10 is usually too narrow, so it needn't be nearer the real one than the gap without.", "r²SCAN+U+rVV10 can choose the wrong magnetic order, or give one to a crystal that really has none."], "caution": "Some of these results are doubtful; see the notes after them.", "structure": {"cell": {"a": 8.364, "c": 20.62}, "sites": [["Hg", "3a", 0, 0, 0], ["Mn", "9e", 0.5, 0, 0], ["I", "6c", 0, 0, 0.2526], ["I", "18h", 0.162, 0.838, 0.5846]], "relaxed_in": "r²SCAN+U+rVV10 (U = 1.7 eV on Mn)", "starting_structure": "a calculated one from the Alexandria database"}, "values": {"filled_shells": {"Hg 5d": {"electrons_per_atom": 10.0, "centre_eV": -6.26, "lower_mark_eV": -6.4, "upper_mark_eV": -5.7}, "Mn 3d": {"electrons_per_atom": 5.2, "centre_eV": -3.9, "lower_mark_eV": -4.4, "upper_mark_eV": -2.0}, "I 5p": {"electrons_per_atom": 5.5, "centre_eV": -1.89, "lower_mark_eV": -3.8, "upper_mark_eV": -0.4}}, "shares_within_0.3_eV_of_the_valence_band_top_percent": {"I 5p": 90, "Mn 3d": 7, "Hg 5d": 2, "the rest": 1}, "shares_within_0.3_eV_of_the_conduction_band_bottom_percent": {"I 5p": 36, "Mn 3d": 5, "the rest": 58}, "shares_of_the_highest_filled_state_percent": {"I 5p": 88, "Mn 3d": 10, "Hg 5d": 1}, "shares_of_the_lowest_empty_state_percent": {"I 5p": 34, "Mn 3d": 5, "the rest": 61}}, "ground_state": {"method": "r²SCAN+U+rVV10", "program": "our DFT code", "energy_above_hull_meV_per_atom": 15, "magnetic_order": "antiferromagnetic"}, "notes_on_the_results": {"notes": ["The rest of the states lies in shells that aren't named, such as most elements' outer s, or in no orbital, as between the atoms. At the conduction-band bottom it is so large that the named shells are a poor description. Most metals' empty p shells aren't projected on, so their neighbours' counts and shares take in part of that weight.", "The remaining notes are on the crystal's structure and ground state.", "The ground state's band edges weren't searched for again with spin–orbit coupling, so its gap with that may be too wide."]}, "run_times": {"this_property": ["Our DFT code, r²SCAN+U+rVV10 single point with density of states (24 atoms, 4×4×4 k-mesh, 8×8×8 k-mesh for the density of states, spin-polarised): 6.5 min on 16 vCPUs (Intel Xeon)."]}}